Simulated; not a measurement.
{"series": "surface segregation, as the face changes (dopant: C; its sublattice: anion sites; crystal: GaAs; cover: none; strain: strained by −3.0% in its plane)", "what_changes": "the face", "about": "These values are gathered from the members' own records, and the series may have further members that aren't given here. A pair of members is compared in the methods that have both. The methods disagree on it if two put it in opposite orders, each by more than any stated margin, and it's otherwise too close to tell if one is within that margin. Signs are counted likewise. A percentage is null where the mean size is within the margin. Agreement between methods doesn't show that they're right.", "quantities": [{"quantity": "the segregation energy from a deep layer to the lowest site in the outermost layer of the atoms that it replaces, with any cover left in place, in eV", "methods_and_checks": ["Plane-wave PAW DFT on slabs in the DFT code, with no zero-point terms. The structures were relaxed with r²SCAN+rVV10, and any other method is a single point on those. This sort of step missed our check against measurements. Against 6 measured segregation enthalpies on Si(001) and Ge(001), r²SCAN+rVV10 was off by 0.29 eV on average (53% of their mean size), and too low in 4. On the same structures the error was 0.30 eV (53%) in HSE06-D3(BJ), 0.26 eV (47%) in rev-vdW-DF2, 0.28 eV (51%) in RPBE. Of 9 differences over 0.3 eV between those cases, r²SCAN+rVV10 had the right sign in 8, and was off by 0.39 eV (72%) on average. The references are all one laboratory's, from growth that may not have reached equilibrium, and no compound was checked. RPBE has no dispersion term, so can put a state that dispersion binds, as it does a large adsorbed molecule, far too high. The methods' agreement is therefore also counted without it. "], "members": [{"member": "(001)-c(4×4)β", "note": "The program warned of one of its states in HSE06-D3(BJ).", "r²SCAN+rVV10": 0.63, "HSE06-D3(BJ)": 0.32, "rev-vdW-DF2": 0.93, "RPBE": 0.89}, {"member": "(110)", "note": "The program warned of one of its states in HSE06-D3(BJ).", "r²SCAN+rVV10": 0.51, "HSE06-D3(BJ)": 0.26, "rev-vdW-DF2": 0.87, "RPBE": 0.79}], "agreement": {"margin": 0.03, "all methods but RPBE": {"on_each_member's_sign": {"agree": 2, "disagree": 0}, "on_each_pair's_order": {"agree": 1, "disagree": 0}}, "all methods": {"on_each_member's_sign": {"agree": 2, "disagree": 0}, "on_each_pair's_order": {"agree": 1, "disagree": 0}}, "HSE06-D3(BJ) against r²SCAN+rVV10": {"on_each_member's_sign": {"agree": 2, "disagree": 0}, "on_each_pair's_order": {"agree": 1, "disagree": 0}, "mean_difference": -0.28, "mean_absolute_difference_as_percent_of_the_mean_size": 49.1, "mean_absolute_difference_in_changes_between_members_as_percent_of_their_mean_size": 50.0}, "rev-vdW-DF2 against r²SCAN+rVV10": {"on_each_member's_sign": {"agree": 2, "disagree": 0}, "on_each_pair's_order": {"agree": 1, "disagree": 0}, "mean_difference": 0.33, "mean_absolute_difference_as_percent_of_the_mean_size": 57.9, "mean_absolute_difference_in_changes_between_members_as_percent_of_their_mean_size": 50.0}, "RPBE against r²SCAN+rVV10": {"on_each_member's_sign": {"agree": 2, "disagree": 0}, "on_each_pair's_order": {"agree": 1, "disagree": 0}, "mean_difference": 0.27, "mean_absolute_difference_as_percent_of_the_mean_size": 47.4, "mean_absolute_difference_in_changes_between_members_as_percent_of_their_mean_size": 16.7}}}, {"quantity": "the segregation energy from a deep layer to the lowest site in the second outermost layer of the atoms that it replaces, with any cover left in place, in eV", "methods_and_checks": ["Plane-wave PAW DFT on slabs in the DFT code, with no zero-point terms. The structures were relaxed with r²SCAN+rVV10, and any other method is a single point on those. This sort of step missed our check against measurements. Against 6 measured segregation enthalpies on Si(001) and Ge(001), r²SCAN+rVV10 was off by 0.29 eV on average (53% of their mean size), and too low in 4. On the same structures the error was 0.30 eV (53%) in HSE06-D3(BJ), 0.26 eV (47%) in rev-vdW-DF2, 0.28 eV (51%) in RPBE. Of 9 differences over 0.3 eV between those cases, r²SCAN+rVV10 had the right sign in 8, and was off by 0.39 eV (72%) on average. The references are all one laboratory's, from growth that may not have reached equilibrium, and no compound was checked. RPBE has no dispersion term, so can put a state that dispersion binds, as it does a large adsorbed molecule, far too high. The methods' agreement is therefore also counted without it. "], "members": [{"member": "(001)-c(4×4)β", "note": "The program warned of one of its states in HSE06-D3(BJ).", "r²SCAN+rVV10": 0.22, "HSE06-D3(BJ)": 0.18, "rev-vdW-DF2": 0.28, "RPBE": 0.26}, {"member": "(110)", "note": "The program warned of one of its states in HSE06-D3(BJ).", "r²SCAN+rVV10": -0.08, "HSE06-D3(BJ)": -0.1, "rev-vdW-DF2": -0.02, "RPBE": -0.05}], "agreement": {"margin": 0.03, "all methods but RPBE": {"on_each_member's_sign": {"agree": 1, "disagree": 0, "too_close_to_tell": 1}, "on_each_pair's_order": {"agree": 1, "disagree": 0}}, "all methods": {"on_each_member's_sign": {"agree": 1, "disagree": 0, "too_close_to_tell": 1}, "on_each_pair's_order": {"agree": 1, "disagree": 0}}, "HSE06-D3(BJ) against r²SCAN+rVV10": {"on_each_member's_sign": {"agree": 2, "disagree": 0}, "on_each_pair's_order": {"agree": 1, "disagree": 0}, "mean_difference": -0.03, "mean_absolute_difference_as_percent_of_the_mean_size": 20.0, "mean_absolute_difference_in_changes_between_members_as_percent_of_their_mean_size": 6.7}, "rev-vdW-DF2 against r²SCAN+rVV10": {"on_each_member's_sign": {"agree": 1, "disagree": 0, "too_close_to_tell": 1}, "on_each_pair's_order": {"agree": 1, "disagree": 0}, "mean_difference": 0.06, "mean_absolute_difference_as_percent_of_the_mean_size": 40.0, "mean_absolute_difference_in_changes_between_members_as_percent_of_their_mean_size": 0.0}, "RPBE against r²SCAN+rVV10": {"on_each_member's_sign": {"agree": 2, "disagree": 0}, "on_each_pair's_order": {"agree": 1, "disagree": 0}, "mean_difference": 0.035, "mean_absolute_difference_as_percent_of_the_mean_size": 23.3, "mean_absolute_difference_in_changes_between_members_as_percent_of_their_mean_size": 3.3}}}]}